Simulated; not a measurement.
{"formula": "YAl2N3", "space_group": "Cmc2_1", "property": "Raman spectrum", "method": {"name": "harmonic modes at Γ, from force constants, Born charges and Raman tensors by perturbation theory in r²SCAN, with Placzek's formula for a powder's areas at 532 nm and 300 K, off resonance", "program": "The DFT code, with our own scripts for the modes, their symmetries and their areas", "known_error": "In our tests on 40 insulators, half of 110 measured Raman lines were met within 1.4%, and nine in ten within 7%; the line of largest area was the one that is measured strongest in 8 of 10 crystals (whose spectra we took from memory), and no efficiency was set against a measured one."}, "notes": ["Strongest means of largest area. Widths aren't calculated, and a narrow line may stand taller.", "Only a few kinds of bond are examined in naming a mode's motion, so it may also stretch others.", "The remaining notes are on the crystal's structure and ground state.", "The gap in r²SCAN is typically 20 to 30% too narrow, by our tests."], "caution": "Some of these results are doubtful; see the notes after them.", "structure": {"cell": {"a": 10.126, "b": 5.737, "c": 5.126}, "sites": [["Y", "4a", 0, 0.1934, 0], ["Al", "8b", 0.1756, 0.3348, 0.4737], ["N", "4a", 0, 0.2114, 0.5281], ["N", "8b", 0.1942, 0.3622, 0.1092]], "relaxed_in": "r²SCAN", "starting_structure": "a calculated one from the Materials Project"}, "values": {"lines_allowed_by_symmetry": 33, "strongest_line_cm-1": 513, "strongest_line_percent_of_area": 25, "strongest_line_efficiency_1e-9_per_cm_per_sr": 89, "total_efficiency_1e-9_per_cm_per_sr": 350, "lines": [{"frequency_cm-1": 151, "symmetry": "A2", "area_percent_of_strongest": 9, "kinetic_energy_and_motion": "Y 84%"}, {"frequency_cm-1": 171, "symmetry": "A1", "area_percent_of_strongest": 13, "kinetic_energy_and_motion": "Y 69%, Al 18%"}, {"frequency_cm-1": 175, "symmetry": "B2", "area_percent_of_strongest": "<1", "kinetic_energy_and_motion": "Y 95%"}, {"frequency_cm-1": 182, "symmetry": "A1", "area_percent_of_strongest": 5, "kinetic_energy_and_motion": "Y 58%, N 22%, Al 20%"}, {"frequency_cm-1": 232, "symmetry": "B2", "area_percent_of_strongest": "<1", "kinetic_energy_and_motion": "Y 51%, Al 33%, N 17%"}, {"frequency_cm-1": 295, "symmetry": "A1", "area_percent_of_strongest": 12, "kinetic_energy_and_motion": "Al 45%, N 34%, Y 21%"}, {"frequency_cm-1": 299, "symmetry": "B1", "area_percent_of_strongest": 1, "kinetic_energy_and_motion": "Y 49%, Al 34%, N 16%"}, {"frequency_cm-1": 322, "symmetry": "A2", "area_percent_of_strongest": "<1", "kinetic_energy_and_motion": "Al 73%, N 21%"}, {"frequency_cm-1": 340, "symmetry": "B2", "area_percent_of_strongest": 5, "kinetic_energy_and_motion": "N 77%, Al 22%"}, {"frequency_cm-1": 371, "symmetry": "A1", "area_percent_of_strongest": 44, "kinetic_energy_and_motion": "N 81%, Al 18%"}, {"frequency_cm-1": 373, "symmetry": "A2", "area_percent_of_strongest": "<1", "kinetic_energy_and_motion": "Al 83%, N 17%"}, {"frequency_cm-1": 376, "symmetry": "B1", "area_percent_of_strongest": 15, "kinetic_energy_and_motion": "Al 78%, N 20%"}, {"frequency_cm-1": 405, "symmetry": "B2", "area_percent_of_strongest": 1, "kinetic_energy_and_motion": "Al 67%, N 31%"}, {"frequency_cm-1": 430, "symmetry": "A2", "area_percent_of_strongest": 2, "kinetic_energy_and_motion": "Al 50%, N 41%"}, {"frequency_cm-1": 446, "symmetry": "A1", "area_percent_of_strongest": 27, "kinetic_energy_and_motion": "Al 62%, N 36%"}, {"frequency_cm-1": 467, "symmetry": "B2", "area_percent_of_strongest": 4, "kinetic_energy_and_motion": "N 91%"}, {"frequency_cm-1": 482, "symmetry": "B1", "area_percent_of_strongest": 2, "kinetic_energy_and_motion": "Al 92%"}, {"frequency_cm-1": 511, "symmetry": "A2", "area_percent_of_strongest": 43, "kinetic_energy_and_motion": "N 55%, Al 44%"}, {"frequency_cm-1": 513, "symmetry": "A1", "area_percent_of_strongest": 100, "kinetic_energy_and_motion": "N 69%, Al 31%"}, {"frequency_cm-1": 527, "symmetry": "B2", "area_percent_of_strongest": 4, "kinetic_energy_and_motion": "Al 54%, N 43%"}, {"frequency_cm-1": 534, "symmetry": "A1", "area_percent_of_strongest": 27, "kinetic_energy_and_motion": "N 69%, Al 31%"}, {"frequency_cm-1": 537, "symmetry": "B1", "area_percent_of_strongest": 7, "kinetic_energy_and_motion": "N 79%, Al 21%"}, {"frequency_cm-1": 569, "symmetry": "B2", "area_percent_of_strongest": 5, "kinetic_energy_and_motion": "N 51%, Al 49%"}, {"frequency_cm-1": 630, "symmetry": "B1", "area_percent_of_strongest": 3, "kinetic_energy_and_motion": "N 78%, Al 22%; stretches Al–N"}, {"frequency_cm-1": 637, "symmetry": "A2", "area_percent_of_strongest": "<1", "kinetic_energy_and_motion": "N 83%, Al 17%; stretches Al–N"}, {"frequency_cm-1": 657, "symmetry": "A1", "area_percent_of_strongest": 20, "kinetic_energy_and_motion": "N 71%, Al 29%; stretches Al–N"}, {"frequency_cm-1": 699, "symmetry": "A2", "area_percent_of_strongest": "<1", "kinetic_energy_and_motion": "N 82%, Al 18%; stretches Al–N"}, {"frequency_cm-1": 700, "symmetry": "B1", "area_percent_of_strongest": 10, "kinetic_energy_and_motion": "N 90%; stretches Al–N"}, {"frequency_cm-1": 701, "symmetry": "B2", "area_percent_of_strongest": 9, "kinetic_energy_and_motion": "N 69%, Al 31%; stretches Al–N"}, {"frequency_cm-1": 722, "symmetry": "A1", "area_percent_of_strongest": 4, "kinetic_energy_and_motion": "N 83%, Al 17%; stretches Al–N"}, {"frequency_cm-1": 733, "symmetry": "B2", "area_percent_of_strongest": 7, "kinetic_energy_and_motion": "N 96%; stretches Al–N"}, {"frequency_cm-1": 743, "symmetry": "A2", "area_percent_of_strongest": 6, "kinetic_energy_and_motion": "N 91%; stretches Al–N"}, {"frequency_cm-1": 757, "symmetry": "B1", "area_percent_of_strongest": 7, "kinetic_energy_and_motion": "N 87%; stretches Al–N"}], "optical_modes_by_where_symmetry_allows_them": {"Raman": "8A2", "Raman and infrared": "9A1 + 7B1 + 9B2"}, "mean_electronic_permittivity": 5.05}, "ground_state": {"method": "r²SCAN", "program": "dft", "energy_above_hull_meV_per_atom": 99, "magnetic_order": "none"}, "notes_on_the_results": {"notes": ["A spectrum might not resolve the strongest and the line at 510.9 cm⁻¹. As one line, they would have an efficiency of 127 × 10⁻⁹ per cm and steradian, but only vibrations that symmetry makes equal count as one line here.", "In the vibration at 513 cm⁻¹, with the largest move of an atom taken as 0.1 Å, the first-order changes of length include −0.02 to +0.07 Å for Al–N (1.87 to 1.93 Å long, and changing most at 1.93) and −0.09 to +0.02 Å for Y–N (2.26 to 2.71 Å long, and changing most at 2.33).", "For the three strongest lines, the sites with at least 15% of the kinetic energy are: N1 (69%) and Al (31%) in the A1 line at 513 cm⁻¹; N1 (68%) and Al (18%) in the A1 line at 371 cm⁻¹; N2 (55%) and Al (44%) in the A2 line at 511 cm⁻¹. An element's sites are numbered in the structure's order.", "With a least direct gap of only 2.84 eV in r²SCAN, the Raman strengths are rough, and in our test a gap of 1.2 eV gave ZnO the wrong strongest line. They grow fast as a gap narrows, so any error in the gap shows in them, and a laser of 2.33 eV that is near the real gap, or above it, gives other strengths, by resonance.", "Polar modes are given at their transverse frequencies, with only the Raman area that is scattered within about 15 cm⁻¹ of those. Their longitudinal and oblique waves scatter at other frequencies, up to 843 cm⁻¹, and are left out of the lines, the total and the shares.", "A separate calculation of its harmonic spectrum, by frozen waves, found no imaginary mode at its own wavevectors."]}, "run_times": {"this_property": ["r²SCAN DFPT Γ-point phonons, permittivity and Born charges with their ground state (12 atoms, 96 k-points, further k-points of its own for the field's response): 20 s on 16 vCPUs (AMD EPYC).", "r²SCAN DFPT Raman tensors and χ⁽²⁾ with their ground state (12 atoms, 80 k-points, further k-points of its own for the field's response): 36 s on 16 vCPUs (AMD EPYC).", "Together these used 15 vCPU-minutes."]}}